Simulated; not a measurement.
{"subject": "A step of wet etching: the Si–Ge bond of Si(GeH₃)(OH)₂–GeH₃, attacked in water by water, with 3 further water molecules", "context": "The cluster is a free molecule that stands for one site of SiGe, with no lattice to hold it. The etchant is met in rinses and every aqueous bath. Clusters and etchants are crossed systematically, so this needn't be a workable etch, and one step's rate isn't a film's etch rate.", "cluster_smiles": "O[Si:1](O)([GeH3])[GeH3:2]", "etchant_smiles": "[OH2:3]", "numbered_atoms": "1 is the centre, 2 leaves it, and 3 or an atom like it attacks. Protons on N, O, S and halogens are free to move, so the names are of the starting forms.", "total_charge": 0, "method": {"search": "A learned potential (OrbMol-v2), with a correction for the solvent that we fitted to DFT, searched at random for the complexes, intermediates and saddles, with protons passing directly or by way of the other molecules. It kept only paths on which the named etchant breaks the named bond, though a water may bind the centre too, and which leave the cluster's other bonds whole. So an attack by another of the molecules, on another bond or on a capping group may be faster. Most of that search ran on a quicker network that we taught to copy the potential, which then refined the lowest. All structures are closed shells, so no path by way of radicals, or of the solid's own electrons and holes, was searched.", "structures_and_vibrations": "B3LYP-D4 in PySCF, in a C-PCM continuum of water with SMD's radii (but at least 2 Å for metals), then converged the lowest candidates, followed each saddle downhill to both its ends by relaxations in short steps, and gave the vibrations, by differences of its forces. Its basis is def2-SVP on H to F, and def2-TZVP on heavier atoms without the main groups' f functions, with diffuse functions on N, chalcogens and halogens. Every structure, vibration and energy here is from DFT or beyond. ", "energies": "Final energies are single points by PySCF, in the def2-TZVPD basis with density fitting, in SMD's continuum of water at 25 °C, with SMD18's radii for Br and I and at least 2 Å for each metal. Elements past Kr have def2's scalar-relativistic core potentials, and there is no other relativity, no spin–orbit coupling and no counterpoise correction. The second continuum is C-PCM, with 1.2 times the van der Waals radii (1.32 Å for H, and at least 2.4 Å for metals) and no surface tensions. The values in a vacuum are on the same structures. There most ions with two or more negative charges don't bind their last electrons, which only the basis holds in. CCSD(T) is a composite estimate of its basis limit in a vacuum, with ωB97M-V's solvation energy added: Hartree–Fock in quadruple zeta, MP2's correlation extrapolated from triple and quadruple zeta (both by PySCF), and Psi4's DLPNO-CCSD(T) less its local MP2 in triple zeta, with its normal cut-offs, but for a tight one on pairs and looser ones on triples. The bases are jun-cc-pV(n+d)Z for H, B to F and Al to Cl, cc-pwCVnZ for the d block, and aug-cc-pwCVnZ less its highest diffuse shell for the heavier p block, with core potentials from Cu on. The d block's outer cores and the heavier p block's d shells are correlated, and other cores are frozen. On 14 small reactions of ours, the local approximation was 0.014 eV (0.6% of their mean size) from canonical CCSD(T) on average, and at most 0.04 eV (3%), and bound every complex a little too weakly.", "charges_and_bond_orders": "Charges, Wiberg's bond orders (both in intrinsic atomic orbitals) and frontier levels are ωB97M-V's in SMD. Atoms are numbered by their lines in that point's own structure, and angles are in degrees.", "free_energies": "A free energy adds to each method's energy the zero-point and thermal terms of a rigid rotor and harmonic oscillator, with Grimme's free-rotor entropy for soft modes, at 1 mol/L. Each state is the lowest arrangement that was found for it, with no symmetry number or entropy of conformers, so values are for one bond. Changes of conformer and of hydrogen bonds, the moves of protons away from an intermediate's centre or within the reactants' and products' complexes, and a metal's uptake of water are all taken to be fast.", "barriers_and_rates": "The barrier is the largest rise in free energy along the path, from the separate reactants, their complex, or any intermediate that is reached before that rise's top. B3LYP-D4, with estimated thermal terms, judges which minima off the path are so reached. But where such a minimum seemed deep enough to raise the barrier, and its way in lay within about 30 kJ/mol of that top, ωB97M-V at 25 °C settles it for all methods. Every method's barrier is along the path that is lowest by ωB97M-V, which needn't be its own lowest. Rates are Eyring's, with no tunnelling or recrossing. The continuum is that of pure water at 25 °C at every temperature, which is a rough stand-in for a hot or concentrated bath, and its own entropy is counted in the energy. Bringing molecules together costs a gas's entropy here, so a barrier from the separate reactants probably grows too fast with temperature, by roughly 15 kJ/mol in 100 K, and these rates give no reliable activation energy."}, "known_errors": "These calculations missed their check against measurements, in every method. On 31 measured rates of molecules in water, ωB97M-V's barriers are 13 kJ/mol (17%) off on average, which is over a hundredfold in rate. It orders 49 of 53 clearly different pairs of molecules' rates rightly, but its differences are about as far off as the measured ones are large. Against 19 etch rates of Si, Ge and their compounds, each taken as one site's barrier, it's 27 kJ/mol (30%) off, and orders only 16 of 21 clear pairs rightly, so it doesn't predict selectivities. Its 22 activation energies are 30 kJ/mol (51%) too low on average. No molecule tested an oxidation, fluoride's attack on Si, or any bond of Si or Ge but Si–O, and nothing tested HfO₂, ZrO₂, a low-k film or any III–V compound but AlN. For bonds of Ge, ωB97M-V rightly makes SiGe slower than Si in TMAH, but with a barrier 40 kJ/mol (46%) too high. That of Ge in H₂O₂ is 57 (83%) too high, which wrongly makes it slower than Si there, though it really etches far faster. In our own tests, three new searches in place of the one, with an earlier and less thorough way of following them up, moved 102 barriers by 4 kJ/mol (6%) on average, 13 of them by over 10, and by at most 26. Converging and vibrating the structures again in a triple-zeta basis on every atom moved 21 smaller cases' barriers by 1.2 kJ/mol (1.4%) on average, and by at most 4. The forces leave out the grid's response. Adding it, on a finer grid, moved 34 structures' free energies by 0.3 kJ/mol on average (0.4% of a typical barrier), and by at most 3.", "separate_reactants": {"about": "The zero of every level is the cluster alone at 1 mol/L, and the etchant together with its waters at 13.8 mol/L, which is pure water's 55.3 shared among such clusters, each in the continuum.", "cluster": {"centre": "Si2", "centre's_charge": 1.14, "centre's_neighbours": [{"atoms": "Si2–Ge5", "group": "GeH₃, which leaves", "length_ang": 2.399, "bond_order": 0.91, "charge": 0.15}, {"atoms": "Si2–O1", "group": "OH", "length_ang": 1.664, "bond_order": 0.75, "charge": -0.91, "hydrogen_bonds_accepted": 0, "angle_from_the_leaving_atom": 110}, {"atoms": "Si2–O3", "group": "OH", "length_ang": 1.664, "bond_order": 0.75, "charge": -0.91, "hydrogen_bonds_accepted": 0, "angle_from_the_leaving_atom": 110}, {"atoms": "Si2–Ge4", "group": "GeH₃", "length_ang": 2.386, "bond_order": 0.94, "charge": 0.19, "angle_from_the_leaving_atom": 115}], "highest_filled_eV": -9.09, "lowest_empty_eV": 0.843}, "etchant_with_its_waters": {"molecules": "4 H₂O", "highest_filled_eV": -11.552}}, "mechanism": "associative: the centre takes a new group, and the bond breaks afterwards", "lowest_path_found": [{"point": "the reactants' complex", "molecules": "Ge₂SiH₈O₂ + 4 H₂O", "free_energy_at_25_C_kJ_per_mol": {"ωB97M-V": 11.0, "PBE0-D3(BJ)": 6.1, "r²SCAN-D4": 5.0, "LC-ωPBE-D3(BJ)": 10.3, "CCSD(T)": 13.1, "ωB97M-V in C-PCM": 9.4}, "energy_without_thermal_terms_by_ωB97M-V_kJ_per_mol": -40.3, "centre": "Si2", "centre's_charge": 1.1, "centre's_neighbours": [{"atoms": "Si2–Ge5", "group": "GeH₃, which leaves", "length_ang": 2.393, "bond_order": 0.93, "charge": 0.18}, {"atoms": "Si2–O1", "group": "OH", "length_ang": 1.664, "bond_order": 0.75, "charge": -0.9, "hydrogen_bonds_accepted": 1, "angle_from_the_leaving_atom": 111}, {"atoms": "Si2–O3", "group": "OH", "length_ang": 1.664, "bond_order": 0.75, "charge": -0.9, "hydrogen_bonds_accepted": 1, "angle_from_the_leaving_atom": 105}, {"atoms": "Si2–Ge4", "group": "GeH₃", "length_ang": 2.393, "bond_order": 0.93, "charge": 0.18, "angle_from_the_leaving_atom": 115}]}, {"point": "saddle 1", "what": "Between the two ends of its descents, Si2–O9 forms.", "unstable_mode_per_cm": "77i", "that_mode_mostly_changes": ["Si2–O9"], "free_energy_at_25_C_kJ_per_mol": {"ωB97M-V": 58.1, "PBE0-D3(BJ)": 61.6, "r²SCAN-D4": 54.4, "LC-ωPBE-D3(BJ)": 65.5, "CCSD(T)": 61.9, "ωB97M-V in C-PCM": 58.4}, "energy_without_thermal_terms_by_ωB97M-V_kJ_per_mol": 2.3, "centre": "Si2", "centre's_charge": 1.19, "centre's_neighbours": [{"atoms": "Si2–Ge5", "group": "GeH₃, which leaves", "length_ang": 2.4, "bond_order": 0.9, "charge": 0.16}, {"atoms": "Si2–O1", "group": "OH", "length_ang": 1.688, "bond_order": 0.7, "charge": -0.86, "hydrogen_bonds_accepted": 1, "angle_from_the_leaving_atom": 118}, {"atoms": "Si2–O3", "group": "OH", "length_ang": 1.675, "bond_order": 0.73, "charge": -0.9, "hydrogen_bonds_accepted": 0, "angle_from_the_leaving_atom": 119}, {"atoms": "Si2–Ge4", "group": "GeH₃", "length_ang": 2.461, "bond_order": 0.83, "charge": 0.05, "angle_from_the_leaving_atom": 99}, {"atoms": "Si2–O9", "group": "OH₂", "length_ang": 2.19, "bond_order": 0.23, "charge": -0.74, "hydrogen_bonds_accepted": 0, "angle_from_the_leaving_atom": 81}]}, {"point": "intermediate 1", "what": "an adduct", "molecules": "Ge₂SiH₁₀O₃ + 3 H₂O", "free_energy_at_25_C_kJ_per_mol": {"ωB97M-V": 54.3, "PBE0-D3(BJ)": 55.8, "r²SCAN-D4": 48.0, "LC-ωPBE-D3(BJ)": 61.4, "CCSD(T)": 57.4, "ωB97M-V in C-PCM": 54.6}, "energy_without_thermal_terms_by_ωB97M-V_kJ_per_mol": 0.4, "centre": "Si2", "centre's_charge": 1.23, "centre's_neighbours": [{"atoms": "Si2–Ge5", "group": "GeH₃, which leaves", "length_ang": 2.409, "bond_order": 0.88, "charge": 0.14}, {"atoms": "Si2–O1", "group": "OH", "length_ang": 1.694, "bond_order": 0.69, "charge": -0.87, "hydrogen_bonds_accepted": 1, "angle_from_the_leaving_atom": 119}, {"atoms": "Si2–O3", "group": "OH", "length_ang": 1.681, "bond_order": 0.72, "charge": -0.9, "hydrogen_bonds_accepted": 0, "angle_from_the_leaving_atom": 121}, {"atoms": "Si2–Ge4", "group": "GeH₃", "length_ang": 2.497, "bond_order": 0.78, "charge": 0.01, "angle_from_the_leaving_atom": 95}, {"atoms": "Si2–O9", "group": "OH₂", "length_ang": 2.006, "bond_order": 0.32, "charge": -0.72, "hydrogen_bonds_accepted": 0, "angle_from_the_leaving_atom": 85}]}, {"point": "saddle 2", "what": "Between the two ends of its descents, Si2–Ge5 breaks and H19 moves from O6 to O9.", "unstable_mode_per_cm": "323i", "that_mode_mostly_changes": ["O9–H19", "O6–H19"], "free_energy_at_25_C_kJ_per_mol": {"ωB97M-V": 69.8, "PBE0-D3(BJ)": 68.8, "r²SCAN-D4": 61.1, "LC-ωPBE-D3(BJ)": 85.4, "CCSD(T)": 83.1, "ωB97M-V in C-PCM": 77.4}, "energy_without_thermal_terms_by_ωB97M-V_kJ_per_mol": 32.9, "centre": "Si2", "centre's_charge": 1.49, "centre's_neighbours": [{"atoms": "Si2–Ge5", "group": "GeH₃, which leaves", "length_ang": 3.388, "bond_order": 0.16, "charge": -0.38}, {"atoms": "Si2–O1", "group": "OH", "length_ang": 1.648, "bond_order": 0.75, "charge": -0.9, "hydrogen_bonds_accepted": 0, "angle_from_the_leaving_atom": 80}, {"atoms": "Si2–O3", "group": "OH", "length_ang": 1.662, "bond_order": 0.72, "charge": -0.88, "hydrogen_bonds_accepted": 1, "angle_from_the_leaving_atom": 79}, {"atoms": "Si2–Ge4", "group": "GeH₃", "length_ang": 2.379, "bond_order": 0.92, "charge": 0.17, "angle_from_the_leaving_atom": 79}, {"atoms": "Si2–O6", "group": "OH₂", "length_ang": 1.713, "bond_order": 0.61, "charge": -0.77, "hydrogen_bonds_accepted": 0, "angle_from_the_leaving_atom": 176}], "other_changing_bonds": [{"atoms": "O6–H19", "length_ang": 1.143, "bond_order": 0.48}, {"atoms": "O9–H19", "length_ang": 1.284, "bond_order": 0.35}], "other_imaginary_modes_counted_as_real_per_cm": ["58i"]}, {"point": "intermediate 2", "what": "an intermediate with the bond broken and a new group on the centre", "molecules": "GeSiH₆O₃ + GeH₃⁻ + H₃O⁺ + 2 H₂O", "free_energy_at_25_C_kJ_per_mol": {"ωB97M-V": 46.0, "PBE0-D3(BJ)": 44.7, "r²SCAN-D4": 34.5, "LC-ωPBE-D3(BJ)": 61.6, "CCSD(T)": 56.9, "ωB97M-V in C-PCM": 56.0}, "energy_without_thermal_terms_by_ωB97M-V_kJ_per_mol": -1.5, "centre": "Si2", "centre's_charge": 1.58, "centre's_neighbours": [{"atoms": "Si2–Ge5", "group": "GeH₃, which leaves", "length_ang": 4.526, "bond_order": 0, "charge": -0.29}, {"atoms": "Si2–O1", "group": "OH", "length_ang": 1.66, "bond_order": 0.72, "charge": -0.88, "hydrogen_bonds_accepted": 1, "angle_from_the_leaving_atom": 49}, {"atoms": "Si2–O3", "group": "OH", "length_ang": 1.647, "bond_order": 0.75, "charge": -0.91, "hydrogen_bonds_accepted": 0, "angle_from_the_leaving_atom": 147}, {"atoms": "Si2–Ge4", "group": "GeH₃", "length_ang": 2.388, "bond_order": 0.89, "charge": 0.11, "angle_from_the_leaving_atom": 67}, {"atoms": "Si2–O6", "group": "OH", "length_ang": 1.639, "bond_order": 0.77, "charge": -0.93, "hydrogen_bonds_accepted": 0, "angle_from_the_leaving_atom": 108}]}, {"point": "saddle 3", "what": "Between the two ends of its descents, H24 moves from O9 to Ge5.", "unstable_mode_per_cm": "746i", "that_mode_mostly_changes": ["O9–H24", "Ge5–H24"], "free_energy_at_25_C_kJ_per_mol": {"ωB97M-V": 45.7, "PBE0-D3(BJ)": 42.6, "r²SCAN-D4": 30.6, "LC-ωPBE-D3(BJ)": 59.2, "CCSD(T)": 54.8, "ωB97M-V in C-PCM": 45.4}, "energy_without_thermal_terms_by_ωB97M-V_kJ_per_mol": 9.7, "note": "By ωB97M-V, with the thermal terms, it lies under a neighbouring minimum, and so is no barrier from that side.", "centre": "Si2", "centre's_charge": 1.57, "centre's_neighbours": [{"atoms": "Si2–Ge5", "group": "GeH₃, which leaves", "length_ang": 4.501, "bond_order": 0, "charge": -0.18}, {"atoms": "Si2–O1", "group": "OH", "length_ang": 1.634, "bond_order": 0.79, "charge": -0.9, "hydrogen_bonds_accepted": 0, "angle_from_the_leaving_atom": 55}, {"atoms": "Si2–O3", "group": "OH", "length_ang": 1.656, "bond_order": 0.71, "charge": -0.88, "hydrogen_bonds_accepted": 1, "angle_from_the_leaving_atom": 96}, {"atoms": "Si2–Ge4", "group": "GeH₃", "length_ang": 2.381, "bond_order": 0.9, "charge": 0.16, "angle_from_the_leaving_atom": 151}, {"atoms": "Si2–O6", "group": "OH", "length_ang": 1.658, "bond_order": 0.71, "charge": -0.88, "hydrogen_bonds_accepted": 1, "angle_from_the_leaving_atom": 63}], "other_changing_bonds": [{"atoms": "Ge5–H24", "length_ang": 1.934, "bond_order": 0.45}, {"atoms": "O9–H24", "length_ang": 1.168, "bond_order": 0.46}]}, {"point": "the products' complex", "molecules": "GeSiH₆O₃ + GeH₄ + 3 H₂O", "free_energy_at_25_C_kJ_per_mol": {"ωB97M-V": -81.1, "PBE0-D3(BJ)": -67.2, "r²SCAN-D4": -78.5, "LC-ωPBE-D3(BJ)": -73.5, "CCSD(T)": -75.2, "ωB97M-V in C-PCM": -77.9}, "energy_without_thermal_terms_by_ωB97M-V_kJ_per_mol": -124.4, "centre": "Si2", "centre's_charge": 1.54, "centre's_neighbours": [{"atoms": "Si2–Ge5", "group": "GeH₄, which leaves", "length_ang": 4.319, "bond_order": 0, "charge": 0.39}, {"atoms": "Si2–O1", "group": "OH", "length_ang": 1.639, "bond_order": 0.78, "charge": -0.93, "hydrogen_bonds_accepted": 0}, {"atoms": "Si2–O3", "group": "OH", "length_ang": 1.635, "bond_order": 0.79, "charge": -0.93, "hydrogen_bonds_accepted": 0}, {"atoms": "Si2–Ge4", "group": "GeH₃", "length_ang": 2.378, "bond_order": 0.91, "charge": 0.16}, {"atoms": "Si2–O9", "group": "OH", "length_ang": 1.673, "bond_order": 0.69, "charge": -0.89, "hydrogen_bonds_accepted": 1}]}], "barrier": {"at_25_C_kJ_per_mol": {"ωB97M-V": 69.8, "PBE0-D3(BJ)": 68.8, "r²SCAN-D4": 61.1, "LC-ωPBE-D3(BJ)": 85.4, "CCSD(T)": 83.1, "ωB97M-V in C-PCM": 77.4}, "range_over_the_methods_kJ_per_mol": 24.3, "that_range_as_percent_of_ωB97M-V's_barrier": 35, "by_ωB97M-V_it_runs": "from the separate reactants to saddle 2", "its_parts_by_ωB97M-V_kJ_per_mol": {"energy_in_a_vacuum": 88.7, "the_continuum": -55.8, "zero_point_energy": -5.8, "thermal_enthalpy": 0.1, "minus_T_times_entropy": 42.6}, "the_same_rise_by_the_structures'_B3LYP-D4_kJ_per_mol": 78.1}, "rates": [{"celsius": 25, "barrier_by_ωB97M-V_kJ_per_mol": 69.8, "log10_of_the_rate_per_second_in_pure_water": {"ωB97M-V": 0.6, "PBE0-D3(BJ)": 0.7, "r²SCAN-D4": 2.1, "LC-ωPBE-D3(BJ)": -2.2, "CCSD(T)": -1.8, "ωB97M-V in C-PCM": -0.8}}, {"celsius": 80, "barrier_by_ωB97M-V_kJ_per_mol": 78.7, "log10_of_the_rate_per_second_in_pure_water": {"ωB97M-V": 1.2, "PBE0-D3(BJ)": 1.4, "r²SCAN-D4": 2.5, "LC-ωPBE-D3(BJ)": -1.1, "CCSD(T)": -0.7, "ωB97M-V in C-PCM": 0.1}}, {"celsius": 160, "barrier_by_ωB97M-V_kJ_per_mol": 92.0, "log10_of_the_rate_per_second_in_pure_water": {"ωB97M-V": 1.9, "PBE0-D3(BJ)": 2.0, "r²SCAN-D4": 2.9, "LC-ωPBE-D3(BJ)": 0.0, "CCSD(T)": 0.3, "ωB97M-V in C-PCM": 0.9}}], "net_reaction": {"about": "That bond's reaction with the neutral reagent, between separate molecules in the continuum with no explicit water, each at 1 mol/L but for water, which is pure. Against eight measured equilibria, ωB97M-V's net reactions are 28 kJ/mol (109%) too favourable for the four in which HF replaces a borate's OH, and 6 (47%) off on average for the rest.", "smiles": "O + O[Si](O)([GeH3])[GeH3] >> O[Si](O)(O)[GeH3] + [GeH4]", "free_energy_at_25_C_kJ_per_mol": {"ωB97M-V": -110.1, "PBE0-D3(BJ)": -94.5, "r²SCAN-D4": -108.8, "LC-ωPBE-D3(BJ)": -100.9, "CCSD(T)": -106.2, "ωB97M-V in C-PCM": -114.1}, "energy_without_thermal_terms_by_ωB97M-V_kJ_per_mol": -93.9}, "other_saddles_or_held_points": {"about": "These are the structures' own B3LYP-D4 energies, with no thermal terms, above the reactants' complex. None is on the paths above.", "list": [{"between": ["the reactants' complex", "an adduct"], "is_a_saddle": true, "energy_kJ_per_mol": 74.8, "changing_bonds_ang": ["Si–O 1.82", "O–H 1.14", "O–H 1.30"]}, {"between": ["intermediate 2", "an adduct"], "is_a_saddle": true, "energy_kJ_per_mol": 83.1, "changing_bonds_ang": ["Si–Ge 2.95"]}, {"between": ["the products' complex", "an intermediate with the bond broken and a new group on the centre"], "is_a_saddle": true, "energy_kJ_per_mol": 89.7, "changing_bonds_ang": ["O–H 1.27", "Ge–H 1.82"]}, {"between": ["the reactants' complex", "an intermediate with the bond broken and a new group on the centre"], "is_a_saddle": true, "energy_kJ_per_mol": 97.1, "changing_bonds_ang": ["Si–Ge 3.22"]}]}, "starts_in_the_search": 19782, "series": ["Si–GeH₃, with OH or GeH₃ on the centre, in which what changes is the number of GeH₃ groups on the centre", "Si(GeH₃)–GeH₃, with H or OH on the centre, in which what changes is the number of OH groups on the centre", "Si(GeH₃)–GeH₃, with OH or F on the centre, in which what changes is the number of F groups on the centre", "M(OH)₂ with two M′H₃ groups, one of which leaves, in which what changes is the elements M and M′", "Si(GeH₃)(OH)₂–GeH₃ with each etchant"], "structures_ang": {"the separate cluster": ["O -1.335 -1.035 1.150", "Si -0.541 0.064 0.185", "O -1.574 1.255 -0.349", "Ge 1.015 1.164 1.622", "Ge 0.428 -1.064 -1.697", "H -1.884 -1.717 0.731", "H -2.167 1.060 -1.092", "H 0.290 1.842 2.804", "H 2.030 0.153 2.190", "H 1.793 2.245 0.845", "H 1.190 -0.071 -2.600", "H 1.421 -2.152 -1.238", "H -0.665 -1.744 -2.552"], "the reactants' complex": ["O 0.600 1.106 -0.532", "Si -0.752 0.136 -0.524", "O -0.515 -1.162 0.492", "Ge -1.013 -0.595 -2.788", "Ge -2.634 1.299 0.388", "O 1.566 -2.653 -0.298", "O 1.100 2.099 1.903", "O 0.255 -0.261 3.021", "O 2.870 -0.396 -1.167", "H 0.818 1.554 0.335", "H 0.213 -1.795 0.225", "H -2.191 -1.585 -2.906", "H -1.299 0.596 -3.726", "H 0.262 -1.306 -3.290", "H -3.900 0.417 0.349", "H -2.925 2.583 -0.416", "H -2.376 1.702 1.856", "H 1.363 -3.200 -1.072", "H 2.129 -1.915 -0.644", "H 0.787 1.316 2.423", "H 0.495 2.819 2.138", "H -0.525 -0.192 3.592", "H -0.075 -0.667 2.187", "H 2.140 0.229 -0.952", "H 3.605 -0.131 -0.594"], "saddle 1": ["O -0.038 -1.006 -0.633", "Si -1.054 -0.244 0.480", "O -0.726 -0.541 2.095", "Ge -3.057 -1.648 0.209", "Ge -1.986 1.879 -0.138", "O 2.643 -0.830 -1.127", "O 2.887 -0.443 1.602", "O 2.029 1.849 -1.466", "O 0.707 1.021 0.795", "H -0.421 -1.781 -1.070", "H -1.281 -1.222 2.504", "H -3.593 -1.652 -1.250", "H -4.246 -1.142 1.071", "H -2.895 -3.150 0.585", "H -1.102 2.649 -1.146", "H -3.383 1.713 -0.783", "H -2.165 2.785 1.103", "H 2.954 -1.537 -1.712", "H 1.675 -0.983 -0.997", "H 3.027 -0.668 0.654", "H 3.649 0.104 1.848", "H 1.448 1.985 -2.231", "H 2.375 0.934 -1.568", "H 1.458 0.528 1.211", "H 1.094 1.401 -0.034"], "intermediate 1": ["O 0.038 -1.000 -0.611", "Si -0.898 -0.153 0.519", "O -0.628 -0.478 2.146", "Ge -2.950 -1.556 0.286", "Ge -1.968 1.895 -0.161", "O 2.681 -0.741 -1.233", "O 2.976 -0.324 1.486", "O 1.949 1.917 -1.425", "O 0.736 0.981 0.777", "H -0.399 -1.760 -1.024", "H -1.226 -1.133 2.533", "H -2.906 -2.983 0.915", "H -3.372 -1.806 -1.193", "H -4.207 -0.899 0.930", "H -3.124 1.607 -1.150", "H -2.609 2.588 1.066", "H -1.042 2.938 -0.832", "H 3.001 -1.415 -1.851", "H 1.723 -0.937 -1.079", "H 2.835 -1.132 2.002", "H 3.080 -0.627 0.555", "H 1.359 2.085 -2.176", "H 2.337 1.028 -1.595", "H 1.519 0.496 1.166", "H 1.093 1.410 -0.051"], "saddle 2": ["O 0.229 -1.569 1.241", "Si 0.162 -0.107 0.483", "O 0.543 -0.166 -1.134", "Ge 0.850 1.827 1.685", "Ge 3.519 -0.555 0.604", "O -1.544 0.008 0.375", "O -1.048 -1.755 -2.795", "O -2.685 2.302 0.178", "O -2.842 -1.619 -0.869", "H 1.132 -1.901 1.376", "H 1.502 -0.258 -1.280", "H 1.774 2.688 0.806", "H 1.611 1.404 2.954", "H -0.361 2.693 2.113", "H 4.060 -1.803 1.445", "H 4.510 -0.772 -0.631", "H 4.429 0.527 1.342", "H -1.988 0.925 0.286", "H -2.171 -0.776 -0.171", "H -1.288 -1.285 -3.609", "H -0.414 -1.163 -2.328", "H -2.634 2.661 -0.723", "H -2.194 2.935 0.728", "H -2.899 -2.470 -0.403", "H -2.255 -1.770 -1.673"], "intermediate 2": ["O 0.734 -0.126 1.641", "Si -0.590 0.875 1.662", "O -0.783 1.438 3.197", "Ge -2.501 -0.257 0.786", "Ge 0.472 -2.633 -0.994", "O -0.279 2.253 0.832", "O -0.562 1.794 -1.876", "O 2.840 0.816 0.114", "O 1.522 0.179 -2.000", "H 3.641 0.282 0.235", "H -0.816 0.793 3.920", "H -2.722 -1.622 1.467", "H -3.764 0.601 1.001", "H -2.332 -0.491 -0.729", "H -0.925 -3.325 -1.288", "H 0.278 -2.569 0.596", "H 1.346 -3.961 -0.984", "H -0.352 2.201 -0.149", "H 2.100 0.451 -1.194", "H -1.395 1.303 -1.983", "H 0.624 -1.016 1.243", "H -0.603 2.523 -2.517", "H 2.195 0.484 0.783", "H 1.146 -0.793 -1.754", "H 0.726 0.799 -2.009"], "saddle 3": ["O -1.816 -0.635 0.860", "Si -0.715 0.436 1.419", "O -0.707 1.713 0.365", "Ge -1.335 1.073 3.627", "Ge 0.084 -2.743 -1.665", "O 0.826 -0.169 1.342", "O -0.971 1.458 -2.377", "O 2.625 0.713 -0.562", "O 1.190 -0.016 -2.642", "H 3.469 0.239 -0.495", "H -0.144 2.480 0.558", "H -1.150 -0.111 4.595", "H -0.454 2.242 4.108", "H -2.810 1.518 3.668", "H -1.274 -2.622 -0.844", "H 0.893 -3.592 -0.607", "H -0.370 -3.915 -2.622", "H 1.085 -0.905 1.918", "H 1.788 0.277 -1.880", "H -0.934 2.337 -2.783", "H -1.579 -1.282 0.163", "H -0.947 1.617 -1.405", "H 2.072 0.371 0.177", "H 0.797 -1.067 -2.317", "H 0.376 0.583 -2.602"], "the products' complex": ["O 0.405 1.346 0.424", "Si -0.238 0.128 1.312", "O -1.752 0.437 1.847", "Ge 1.180 -0.233 3.186", "Ge 3.293 -0.391 -1.122", "O -0.372 1.530 -2.158", "O -3.655 0.808 -0.036", "O -2.077 -0.615 -1.787", "O -0.385 -1.231 0.348", "H 0.135 1.446 -0.531", "H -2.485 0.586 1.189", "H 1.357 1.061 4.007", "H 0.601 -1.316 4.120", "H 2.575 -0.698 2.722", "H 2.417 0.242 -2.216", "H 3.633 0.658 -0.051", "H 4.591 -0.928 -1.751", "H -0.989 0.763 -2.198", "H 0.390 1.266 -2.697", "H -4.488 0.361 0.179", "H -3.248 0.270 -0.755", "H -1.516 -1.047 -1.104", "H -2.340 -1.310 -2.409", "H 0.433 -1.573 -0.050", "H 2.533 -1.561 -0.470"]}, "run_times": ["search by a learned potential (OrbMol-v2) plus a model of solvation, 2 runs (25 atoms): 580 to 688 s each on 32 vCPUs (AMD EPYC, Intel Xeon).", "convergence of saddles, with the descents to their ends, by B3LYP-D4 in C-PCM water, in PySCF, 10 runs (25 atoms): 535 to 1,733 s each on 8 vCPUs (AMD EPYC, Intel Xeon).", "relaxation of the lowest candidates by B3LYP-D4 in C-PCM water, in PySCF, 4 runs (25 atoms): 341 to 510 s each on 8 vCPUs (AMD EPYC, Intel Xeon).", "vibrations by B3LYP-D4 in C-PCM water, in PySCF, 8 runs (13 to 25 atoms): 135 to 1,064 s each on 16 vCPUs (AMD EPYC, Intel Xeon).", "def2-TZVPD single points in PySCF, in four functionals in SMD water, and in ωB97M-V also in C-PCM and a vacuum, 16 runs (3 to 25 atoms): 18 to 1,054 s each on 4 vCPUs (AMD EPYC, Intel Xeon).", "search by a learned potential (OrbMol-v2) plus a model of solvation, 3 runs (11 to 13 atoms): 26 to 287 s each on 16 vCPUs (AMD EPYC, Intel Xeon).", "relaxation of the lowest candidates by B3LYP-D4 in C-PCM water, in PySCF, 5 runs (3 to 13 atoms): 17 to 197 s each on 4 vCPUs (AMD EPYC).", "vibrations by B3LYP-D4 in C-PCM water, in PySCF, 4 runs (3 to 12 atoms): 7 to 237 s each on 4 vCPUs (AMD EPYC, Intel Xeon).", "search by a learned potential (OrbMol-v2) plus a model of solvation, 2 runs (3 to 5 atoms): 10 to 15 s each on 4 vCPUs (AMD EPYC)."]}